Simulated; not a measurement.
{"subject": "Segregation of Mg to the coincidence interface of Cu(111) with two sheets of 2H-MoS2", "series": ["Guests at the coincidence interface of Cu(111) with two sheets of 2H-MoS2, in which the guest changes", "Mg at the interfaces of Cu (fcc), in which the other material or the faces that meet changes"], "method": "Plane-wave PAW r²SCAN+rVV10, at a cutoff of 450 eV, with no spin–orbit coupling, zero-point energy or entropy. The periodic cell has 186 sites and one guest for every 1.04 nm² of the interface, 11.0 Å from its images. Its size is fixed, and its second interface, whose atoms are held, is 12.5 Å away across the Cu. The learned potential PET-MAD proposed forms at the interface from 29 starts. r²SCAN+rVV10 relaxed 7 of those forms, mostly the likeliest to be lowest. The perfect crystal, in a cell of 108 sites, was searched likewise. The starts had the guest both on sites and in holes, and an atom that it replaces goes to the perfect crystal. A guest beside a vacancy wasn't tried, and a large one may lie lower there. Nor was it tried on the sites of the MoS2 or inside that, where it may lie lower. Relaxations ran to 0.015 eV/Å, looser than the program's default, on 4 k-points with a Gaussian smearing of 0.25 eV. Each energy is a single point on 24 k-points, at a smearing of 0.15 eV, with a search for lower electronic states, extrapolated to no smearing. In those the program solves a few k-points and interpolates to the rest, which isn't its default, and the search's trials take a coarser mesh. The other cells' meshes are about as dense. The other methods are such single points on r²SCAN+rVV10's lowest structures, scaled to their own volume of Cu: rev-vdW-DF2 (360 eV, lengths × 1.0138) and RPBE+D4 (360 eV, lengths × 0.998). Neighbours are an element's atoms up to 1.25 times as far as its nearest. A segregation energy is a form's energy less that of the guest's lowest form in the perfect crystal, so a negative one means that the interface binds it. Whether the guest would dissolve or precipitate isn't tested.", "known_errors": "In our tests on 6 cases at interfaces, twice the area moved the lowest segregation energy by 0.04 eV on average (8% of the mean size, and at most 0.11 eV), and the change in the work of separation by 0.07 eV on average (8% of the mean size, and at most 0.18 eV). Harder searches on other potentials found a form over 0.05 eV lower, in the bulk or at the interface, in none of 20 random cases, and on the faces in 4 of 20. None of those tests had a compound wire or SiO2. ", "lab_check": "Too few measurements could be compared to pass or fail our segregation energies at interfaces. Against the only one, a loosely measured enthalpy at Al's interface with Al₂O₃, r²SCAN bound the guest too weakly, by 57% of the measured size.", "clean_interface": {"method": "r²SCAN+rVV10", "surface_cells_of_wire_and_partner": [19, 12], "angle_between_their_shortest_lattice_vectors_deg": 6.6, "wire_strain_percent": 0, "partner_principal_strains_percent": [-0.2, -0.2], "wire_thickness_A": 12.5, "partner_thickness_A": 11.7, "wire_atoms_in_a_full_layer": 19, "wire_atoms_added_at_the_interface": 0, "wires_outer_layers": [{"atoms": 19, "spacing_from_the_partners_first_layer_A": 2.32}], "pairs_across_the_interface": {"Cu-Mo": {"shortest_A": 3.98}, "Cu-S": {"shortest_A": 2.3, "within_2.84_A": {"pairs_per_nm2": 17.3, "mean_A": 2.55}}}, "work_of_separation_J_m2": 1.04, "work_of_parting_one_layer_within_the_wire_J_m2": 3.53, "found_by": "learned potentials' searches over translations and the number of the wire's atoms, with the lowest forms relaxed in r²SCAN+rVV10. The orientation and termination were chosen, and the interface was kept sharp."}, "in_the_perfect_crystal": [{"form": "in place of Cu", "r²SCAN+rVV10": {"site_without_the_guest": {"neighbours": "12 Cu at a mean 2.52 Å", "Voronoi_volume_A3": 11.3}, "guest_to_neighbours_A": {"Cu": [2.57, 2.57, 2.57, 2.57, 2.57, 2.57, 2.57, 2.57, 2.57, 2.57, 2.57, 2.57]}, "guest_Voronoi_volume_A3": 12.0, "largest_move_of_the_host_A": 0.05, "guest_Bader_charge_e": 1.59}}], "at_the_interface": [{"form": "in place of Cu, 1.3 Å from the plane (the roomiest site)", "such_places_per_nm2": 0.96, "r²SCAN+rVV10": {"site_without_the_guest": {"neighbours": "9 Cu at a mean 2.48 Å and 3 S at a mean 3.04 Å", "Voronoi_volume_A3": 12.6}, "guest_off_that_site_A": 0.43, "guest_to_neighbours_A": {"Cu": [2.57, 2.57, 2.57, 2.59, 2.59, 2.59, 2.78, 2.78, 2.78], "S": [2.71, 2.72, 2.73]}, "guest_Voronoi_volume_A3": 13.5, "largest_move_of_the_host_A": 0.09, "guest_Bader_charge_e": 1.61, "segregation_energy_eV": -0.3}}, {"form": "in place of Cu, 1.2 Å from the plane", "such_places_per_nm2": 2.88, "r²SCAN+rVV10": {"site_without_the_guest": {"neighbours": "9 Cu at a mean 2.49 Å and 3 S at a mean 3.08 Å", "Voronoi_volume_A3": 12.6}, "guest_off_that_site_A": 0.32, "guest_to_neighbours_A": {"Cu": [2.53, 2.54, 2.6, 2.6, 2.61, 2.62, 2.7, 2.7, 2.75], "S": [2.61, 2.7, 3.23]}, "guest_Voronoi_volume_A3": 13.6, "largest_move_of_the_host_A": 0.09, "guest_Bader_charge_e": 1.6, "segregation_energy_eV": -0.26}}, {"form": "in place of Cu, 1.2 Å from the plane", "such_places_per_nm2": 2.88, "r²SCAN+rVV10": {"site_without_the_guest": {"neighbours": "9 Cu at a mean 2.49 Å and 3 S at a mean 3.01 Å", "Voronoi_volume_A3": 12.6}, "guest_to_neighbours_A": {"Cu": [2.55, 2.56, 2.59, 2.6, 2.61, 2.62, 2.68, 2.7, 2.71], "S": [2.62, 2.74, 3.02]}, "guest_Voronoi_volume_A3": 13.5, "largest_move_of_the_host_A": 0.12, "guest_Bader_charge_e": 1.6, "segregation_energy_eV": -0.24}}, {"form": "in place of Cu, 1.1 Å from the plane", "such_places_per_nm2": 2.88, "r²SCAN+rVV10": {"site_without_the_guest": {"neighbours": "9 Cu at a mean 2.51 Å and 1 S at a mean 2.50 Å", "Voronoi_volume_A3": 12.5}, "guest_to_neighbours_A": {"S": [2.53, 2.95, 3.09], "Cu": [2.55, 2.56, 2.57, 2.6, 2.61, 2.61, 2.67, 2.7, 2.74]}, "guest_Voronoi_volume_A3": 13.6, "largest_move_of_the_host_A": 0.22, "guest_Bader_charge_e": 1.6, "segregation_energy_eV": -0.22}}, {"form": "in place of Cu, 1.1 Å from the plane", "such_places_per_nm2": 2.88, "r²SCAN+rVV10": {"site_without_the_guest": {"neighbours": "9 Cu at a mean 2.51 Å and 1 S at a mean 2.49 Å", "Voronoi_volume_A3": 12.5}, "guest_to_neighbours_A": {"S": [2.53, 2.93], "Cu": [2.53, 2.57, 2.59, 2.59, 2.61, 2.63, 2.66, 2.66, 2.69]}, "guest_Voronoi_volume_A3": 13.6, "largest_move_of_the_host_A": 0.18, "guest_Bader_charge_e": 1.59, "segregation_energy_eV": -0.19}}, {"form": "in place of Cu, 1.1 Å from the plane", "such_places_per_nm2": 2.88, "r²SCAN+rVV10": {"site_without_the_guest": {"neighbours": "1 S at a mean 2.38 Å and 9 Cu at a mean 2.53 Å", "Voronoi_volume_A3": 12.5}, "guest_to_neighbours_A": {"S": [2.48], "Cu": [2.55, 2.57, 2.6, 2.61, 2.61, 2.62, 2.62, 2.66, 2.66]}, "guest_Voronoi_volume_A3": 13.7, "largest_move_of_the_host_A": 0.18, "guest_Bader_charge_e": 1.59, "segregation_energy_eV": -0.15}}, {"form": "in place of Cu, 3.3 Å from the plane (the tightest site)", "such_places_per_nm2": 2.88, "r²SCAN+rVV10": {"site_without_the_guest": {"neighbours": "12 Cu at a mean 2.50 Å", "Voronoi_volume_A3": 11.1}, "guest_to_neighbours_A": {"Cu": [2.53, 2.54, 2.55, 2.55, 2.55, 2.56, 2.56, 2.57, 2.57, 2.57, 2.57, 2.57]}, "guest_Voronoi_volume_A3": 11.8, "largest_move_of_the_host_A": 0.1, "guest_Bader_charge_e": 1.59, "segregation_energy_eV": 0.05}}], "lowest_form": {"segregation_energy_eV": {"r²SCAN+rVV10": -0.3, "rev-vdW-DF2": -0.26, "RPBE+D4": -0.51}, "agreement": "The methods agree on the sign. In r²SCAN+rVV10, rev-vdW-DF2 and RPBE+D4 the interface binds the guest. They span 0.25 eV, or 49% of the largest."}, "structure": {"about": "The lowest form at the interface, relaxed in r²SCAN+rVV10, in Å, from the guest outwards. The interface is normal to z.", "cell": [[-10.069, 4.36, 0.0], [1.259, -10.901, 0.0], [0.0, 0.0, 24.256]], "atoms": "Mg 0.00 0.00 0.00; Cu 1.21 -2.24 -0.33; Cu 1.33 2.17 -0.33; Cu -2.55 0.07 -0.34; Cu -1.27 2.22 -0.41; Cu 2.56 -0.01 -0.41; Cu -1.29 -2.21 -0.41; S 0.25 -1.84 1.98; S -1.72 0.73 1.97; S 1.49 1.15 1.97; Cu 0.00 -1.44 -2.37; Cu 1.25 0.72 -2.37; Cu -1.25 0.73 -2.37; Mo 0.01 0.01 3.55; Cu 0.03 2.90 -2.36; Cu 2.49 -1.48 -2.36; Cu -2.52 -1.42 -2.37; S -2.98 -2.17 2.02; S 3.39 -1.48 2.02; S -0.39 3.69 2.02; Cu 0.00 4.30 -0.25; Cu 3.73 -2.15 -0.26; Cu -3.72 -2.15 -0.26; Cu -3.79 2.24 -0.31; Cu -0.05 -4.40 -0.30; Cu 3.84 2.16 -0.31; Cu 1.25 -3.66 -2.33; Cu 2.55 2.92 -2.33; Cu -3.80 0.75 -2.34; Cu -1.25 -3.64 -2.39; Cu -2.53 2.90 -2.39; Cu 3.78 0.74 -2.39; Cu 1.26 -0.72 -4.42; Cu -1.26 -0.72 -4.42; Cu 0.01 1.46 -4.42; Mo -1.26 -2.89 3.58; Mo -1.87 2.57 3.58; Mo 3.16 0.37 3.57; Mo -3.15 -0.37 3.61; Mo 1.91 -2.53 3.61; Mo 1.26 2.93 3.61; Cu 2.47 -4.39 -0.21; Cu -2.53 4.36 -0.37; S -1.02 -4.70 1.98; S -3.56 3.26 1.98; S 4.60 1.48 1.98; S 2.14 -4.35 2.07; Cu 0.01 -2.91 -4.41; Cu -2.52 1.45 -4.41; Cu 2.52 1.47 -4.41; S 0.20 -1.79 5.13; S -1.65 0.74 5.12; S 1.47 1.08 5.13; Cu 3.76 -3.64 -2.28; Cu -1.24 5.06 -2.34; Cu -2.52 -2.89 -4.40; Cu 3.77 -0.73 -4.40; Cu -1.24 3.64 -4.40; Cu 2.52 -2.92 -4.39; Cu -3.79 -0.71 -4.40; Cu 1.28 3.65 -4.39; Cu -5.07 2.90 -2.35; S -2.92 -2.18 5.16; S 3.37 -1.43 5.16; S -0.43 3.65 5.16; Cu 0.00 0.01 -6.46; Mo 0.64 -5.43 3.62; Mo -5.02 2.19 3.61; Cu 5.03 -4.30 -0.22; Cu -5.03 4.37 -0.37; Cu 2.53 -5.83 -2.28; Cu -3.77 5.09 -2.38; Cu 1.28 -5.09 -4.39; Cu -3.78 3.63 -4.40; S 5.23 -4.02 2.07; Cu -1.26 -2.17 -6.45; Cu 2.52 0.00 -6.45; Cu -1.25 2.19 -6.45; Cu 1.27 -2.18 -6.46; Cu -2.53 0.01 -6.46; Cu 1.27 2.20 -6.46; S -1.06 -4.70 5.14; S -3.54 3.30 5.14; S -4.80 0.38 5.20; S 2.09 -4.33 5.20; S 2.73 3.99 5.20; Mo -3.77 5.10 3.57; Cu 5.02 -2.91 -4.39; Mo 3.78 -5.07 3.67; Cu -3.77 6.53 -0.37; Cu 3.83 -6.56 -0.22; Cu 3.78 -5.08 -4.37; Cu -2.50 5.82 -4.40; Cu 0.02 -4.36 -6.45; Cu -3.78 2.18 -6.45; Cu 3.78 2.21 -6.45; Cu -3.78 -2.16 -6.46; Cu 3.77 -2.19 -6.46; Cu 0.02 4.38 -6.46; Cu 5.04 -5.79 -2.28; Cu -2.50 4.37 -6.43; S 3.98 -6.86 2.07; Cu 2.53 -4.36 -6.49; S 0.01 0.01 8.28; Cu 0.00 -1.45 -8.49; Cu -1.26 0.75 -8.49; Cu 1.28 0.75 -8.49; S 1.89 -2.50 8.24; S -3.12 -0.36 8.24; S 1.24 2.90 8.24; S -1.24 -2.90 8.27; S 3.15 0.39 8.27; S -1.89 2.55 8.28; Cu -5.04 5.83 -4.40; Cu -2.52 -1.43 -8.51; Cu 2.52 -1.45 -8.51; Cu 0.02 2.92 -8.51; Cu -5.02 7.30 -2.35; Cu -5.04 4.36 -6.43; Cu 5.03 -4.36 -6.49; Cu -1.25 -3.63 -8.47; Cu 3.79 0.75 -8.47; Cu -2.52 2.93 -8.47; Cu 1.26 -3.65 -8.54; Cu -3.79 0.75 -8.54; Cu 2.55 2.93 -8.54; S -5.44 5.80 5.14; Cu 5.03 -7.24 -4.39; S -4.39 -3.27 8.25; S 0.61 -5.44 8.25; S -5.02 2.21 8.25; Cu -3.78 6.56 -6.43; Cu 3.78 -6.52 -6.49; Cu -1.25 5.08 -8.49; Mo 0.22 -1.80 9.83; Mo -1.67 0.73 9.83; Mo 1.47 1.11 9.83; Cu 3.77 -3.62 -8.58; Mo 5.66 -7.62 3.62; Cu -5.05 2.92 -8.49; S 3.78 -5.07 8.20; S -3.77 5.10 8.29; Mo -2.93 -2.17 9.81; Mo 3.37 -1.44 9.81; Mo -0.42 3.65 9.81; Cu -3.77 5.10 -8.43; Cu -1.24 -0.69 -10.50; Cu 1.24 -0.71 -10.50; Cu 0.02 1.44 -10.50; Cu 2.53 -5.81 -8.58; Mo 2.11 -4.34 9.77; Mo -4.82 0.37 9.77; Cu -0.03 -2.92 -10.52; Cu -2.51 1.51 -10.52; Cu 2.56 1.45 -10.52; Mo -1.04 -4.71 9.84; Mo -3.56 3.28 9.84; Cu -2.46 -2.89 -10.52; Cu 3.75 -0.67 -10.52; Cu -1.27 3.60 -10.52; Cu -3.73 -0.66 -10.61; Cu 2.46 -2.88 -10.61; Cu 1.29 3.58 -10.61; S 0.01 0.01 11.45; Cu 5.04 -5.79 -8.58; Cu -3.79 3.68 -10.46; S 1.93 -2.55 11.38; S -3.18 -0.37 11.38; S 1.27 2.97 11.38; Cu 1.22 -5.13 -10.61; S -1.25 -2.89 11.43; S 3.15 0.38 11.43; S -1.88 2.56 11.43; Cu 5.01 -2.82 -10.61; Cu -2.53 5.79 -10.46; Cu -5.02 7.30 -8.49; Cu 3.78 -5.07 -10.65; Mo 3.98 -6.89 9.77; S 0.68 -5.42 11.38; S 5.04 -2.21 11.38; Mo -5.45 5.83 9.84; S 3.78 -5.07 11.32; Cu -4.99 5.83 -10.46; S -3.77 5.10 11.44; Cu 5.12 -7.26 -10.61; S 5.63 -7.59 11.38"}, "run_times": ["r²SCAN+rVV10 stresses of the perfect crystal, for its lattice, in the DFT code (1 atoms): 5 s on 16 vCPUs (AMD EPYC).", "relaxations with the learned potential PET-MAD, which propose the guest's sites, 2 runs (108 to 186 atoms): 218 to 234 s each on 16 vCPUs (AMD EPYC).", "r²SCAN+rVV10 relaxation, 4 runs (108 to 109 atoms): 95 to 401 s each on 8 vCPUs (AMD EPYC, Intel Xeon).", "r²SCAN+rVV10 single point, with a search for lower electronic states, in the DFT code, 10 runs (108 to 186 atoms): 372 to 4,344 s each on 16 vCPUs (AMD EPYC, AMD EPYC 9755, Intel Xeon).", "rev-vdW-DF2 stresses of the perfect crystal, for its lattice, in the DFT code (1 atoms): 6 s on 16 vCPUs (AMD EPYC).", "rev-vdW-DF2 single point, with a search for lower electronic states, in the DFT code, 2 runs (108 atoms): 513 to 590 s each on 8 vCPUs (AMD EPYC).", "RPBE+D4 stresses of the perfect crystal, for its lattice, in the DFT code (1 atoms): 6 s on 16 vCPUs (AMD EPYC).", "RPBE+D4 single point, with a search for lower electronic states, in the DFT code, 2 runs (108 atoms): 456 to 1,121 s each on 8 vCPUs (AMD EPYC, Intel Xeon).", "r²SCAN+rVV10 relaxation, 9 runs (186 atoms): 187 to 1,048 s each on 16 vCPUs (AMD EPYC, AMD EPYC 9755, Intel Xeon).", "rev-vdW-DF2 single point, with a search for lower electronic states, in the DFT code, 2 runs (186 atoms): 33 to 34 s each on one H100.", "RPBE+D4 single point, with a search for lower electronic states, in the DFT code, 2 runs (186 atoms): 30 to 32 s each on one H100."]}